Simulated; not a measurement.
{"formula": "Rh2VSi", "space_group": "Cmcm", "property": "magnetic moments under pressure", "method": {"name": "r²SCAN, from cells of slightly less and more volume with the shape and atoms relaxed, at 0 K", "program": "dft", "known_error": "In our tests of r²SCAN on three strongly magnetic metals, the net moment's fall with pressure was within 12% of the measured one in two of them, but three times too small in YFe₂, and in 29 crystals whose d ln m/d ln V was 1 or more, another meta-GGA found no magnetic order in half, and typically differed by a factor of two in the rest."}, "notes": ["The remaining notes are on the crystal's structure and ground state.", "r²SCAN can give a metal moments that are too large, or that the real one lacks, and can choose the wrong order."], "structure": {"cell": {"a": 2.836, "b": 10.599, "c": 7.128}, "sites": [["Rh", "8f", 0, 0.1291, 0.0464], ["V", "4c", 0, 0.4711, 0.25], ["Si", "4c", 0, 0.7562, 0.25]], "relaxed_in": "r²SCAN", "starting_structure": "a calculated one from the Alexandria database"}, "values": {"log_moment_slope_with_log_volume": 1.35, "hydrostatic_bulk_modulus_GPa": 222}, "ground_state": {"method": "r²SCAN", "program": "dft", "energy_above_hull_meV_per_atom": 18, "magnetic_order": "antiferromagnetic"}, "notes_on_the_results": {"notes": ["With 2% less and more volume (steps of 0.02 in ln V), and the shape and atoms relaxed, in the same magnetic order, the pressure changes by +4.67 and −4.22 GPa, which is a bulk modulus of 222 GPa. Each 1% of volume changes a by 0.41%, b by 0.34% and c by 0.25%.", "The integral of the spin density's size, which is 0.49 μB per atom, changes by −2.63% when squeezed and by +2.75% when stretched, so d ln m/d ln V is 1.35."]}, "run_times": {"this_property": ["r²SCAN relaxation in a fixed cell, 8 runs (16 atoms, 432 k-points, spin-polarised): from 20 s (2 steps) to 60 s (4 steps) on 16 vCPUs, summing to 4.8 min."]}}